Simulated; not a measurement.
{"formula": "La2Cr2C2N", "space_group": "C2/m", "property": "plasma frequency and Fermi velocity", "method": {"name": "r²SCAN", "program": "The DFT code and BoltzTraP2 26.3.1", "known_error": "In our tests on 28 metals, its plasma frequencies missed the measured ones by 13% in the median and were mostly too high, most of all in the magnets Fe and FeSn, at 1.7 and 2.6 times the measured."}, "notes": ["BoltzTraP2 interpolated the bands from 314 irreducible k-points. The sums over the Fermi surface are at 300 K, without spin–orbit coupling. The plasma frequency is Drude's, unscreened. All electrons are taken to have one mean free path λ, which isn't calculated. Correlations that make electrons heavier are left out.", "These are the figures of the magnetic order that is given, and can change much with that order.", "The remaining notes are on the crystal's structure and ground state.", "r²SCAN can give a metal moments that are too large, or that the real one lacks, and can choose the wrong order.", "r²SCAN puts the magnetic metals Cr, Fe and Co too low in energy beside many of their compounds, so this crystal's energy above the hull may be too high."], "structure": {"cell": {"a": 10.563, "b": 3.429, "c": 6.615, "beta": 122.31}, "sites": [["La", "4i", 0.4277, 0, 0.6657], ["Cr", "4i", 0.1975, 0, 0.0771], ["C", "4i", 0.1992, 0, 0.7672], ["N", "2a", 0, 0, 0]], "relaxed_in": "r²SCAN", "starting_structure": "a calculated one from the Alexandria database"}, "values": {"plasma_frequency_eV": 2.51, "rms_fermi_velocity_1e5_m_per_s": 2.57, "resistivity_times_mean_free_path_1e-16_ohm_m2": 21.7, "lowest_plasma_frequency_eV": 1.59, "highest_plasma_frequency_eV": 3.53, "resistivity_times_mean_free_path_along_best_axis_1e-16_ohm_m2": 11.6, "resistivity_times_mean_free_path_along_worst_axis_1e-16_ohm_m2": 48.0}, "ground_state": {"method": "r²SCAN", "program": "dft", "energy_above_hull_meV_per_atom": 99, "magnetic_order": "antiferromagnetic"}, "notes_on_the_results": {"notes": ["The plasma frequency is 3.53 eV along b, 1.96 at 4° from a and 1.59 at 4° from the normal to the ab plane, with a root mean square of 2.51. On their own k-mesh, these sums have 0.53 states per eV and atom at the Fermi level.", "The resistivity times λ is 11.6 × 10⁻¹⁶ Ω m² along b, 32.4 along a and 48.0 normal to the ab plane, with a harmonic mean of 21.7."]}, "run_times": {"this_property": ["r²SCAN single point with band energies, 3 runs (14 atoms, 540 k-points, spin-polarised): from 29 s (bands at 125 k-points) to 72 s (bands at 320 k-points) on 16 vCPUs (AMD EPYC), summing to 2.8 min.", "BoltzTraP2, band interpolation and Boltzmann transport, 2 runs (14 atoms, 14 bands): 4 s (125 irreducible k-points) and 5 s (314 irreducible k-points) on 4 vCPUs (AMD EPYC).", "Together these used 45 vCPU-minutes."]}}